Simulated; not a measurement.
{"formula": "AlCrSbO6", "space_group": "P4_2nm", "property": "band gap and magnetic moments under pressure", "method": {"name": "r²SCAN+U (U = 1 eV on Cr), from cells of slightly less and more volume with the shape and atoms relaxed, at 0 K", "program": "dft", "known_error": "In our tests of r²SCAN on nine mostly stiff crystals without moments, the gap's dE/d ln V was on average 1.0 eV from the measured one and its dE/dP 7 meV per GPa, though a soft crystal's error per GPa can be many times that, and those tests say nothing of a magnet's slopes."}, "notes": ["The slopes leave out spin–orbit coupling, which can change them.", "The remaining notes are on the crystal's structure and ground state.", "r²SCAN+U can choose the wrong magnetic order, or give one to a crystal that really has none."], "caution": "Some of these results are doubtful; see the notes after them.", "structure": {"cell": {"a": 4.482, "c": 8.913}, "sites": [["Al", "2a", 0, 0, 0], ["Cr", "2a", 0, 0, 0.3313], ["Sb", "2a", 0, 0, 0.6642], ["O", "4c", 0.1893, 0.1893, 0.1632], ["O", "4c", 0.1998, 0.1998, 0.8365], ["O", "4c", 0.2001, 0.2001, 0.494]], "relaxed_in": "r²SCAN+U (U = 1 eV on Cr)", "starting_structure": "a calculated one from the Alexandria database"}, "values": {"gap_slope_with_pressure_meV_per_GPa": 13.9, "gap_slope_with_log_volume_eV": -3.25, "least_direct_gap_slope_with_log_volume_eV": null, "log_moment_slope_with_log_volume": 0.5, "hydrostatic_bulk_modulus_GPa": 234}, "ground_state": {"method": "r²SCAN+U", "program": "dft", "energy_above_hull_meV_per_atom": 21, "band_gap_eV": 0.74, "band_gap_with_spin_orbit_eV": 0.74, "magnetic_order": "antiferromagnetic"}, "notes_on_the_results": {"notes": ["With 2% less and more volume (steps of 0.02 in ln V), and the shape and atoms relaxed, in the same magnetic order, the pressure changes by +4.91 and −4.46 GPa, which is a bulk modulus of 234 GPa. Each 1% of volume changes a by 0.38% and c by 0.24%.", "The r²SCAN+U gap changes by +66 meV when squeezed and by −64 meV when stretched, so dE/d ln V is −3.25 eV and dE/dP is 13.9 meV per GPa.", "The least direct gap changes by +46 meV when squeezed and by −69 meV when stretched. Those make no single slope. The squeezed side alone gives a dE/d ln V of −2.31 eV and the stretched side −3.45, and neither counts as a result.", "The integral of the spin density's size, which is 0.27 μB per atom, changes by −0.96% when squeezed and by +1.03% when stretched, so d ln m/d ln V is 0.50.", "The remaining notes are on the crystal's structure and ground state.", "In our tests on oxides of tetravalent or pentavalent Cr, so narrow a gap in r²SCAN with a U was typically a quarter of HSE06's. So it may be several times too narrow, though the only one that we could set against measurement was too wide."]}, "run_times": {"this_property": ["r²SCAN+U relaxation in a fixed cell, 5 runs (36 atoms, 147 k-points, spin-polarised): from 68 s (2 steps) to 98 s (4 steps) on 16 vCPUs (AMD EPYC), summing to 7.4 min.", "r²SCAN+U single point with band energies, 3 runs (36 atoms, 147 k-points, bands at 33 k-points, spin-polarised): 46 to 90 s each on 16 vCPUs (AMD EPYC), summing to 3.1 min.", "Together these used 2.8 vCPU-hours."]}}